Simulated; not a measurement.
{"title": "On Ru(0001) with an adatom, one Ru atom takes 3 CO", "sort": "ligands on a metal's adatom", "process": "A model of a step in thermal atomic layer etching. Materials and reagents are varied systematically, so this pair needn't be a known or workable etch.", "surface": "Ru(0001) with an adatom. The reacting atom is the added Ru. It starts with 3 Ru as neighbours.", "notation": "Each energy is that of its equation's right side less the left, so it's negative where energy is released. What isn't in square brackets is a gas.", "series": [{"series": "On metals with an adatom, a metal atom takes 3 CO", "what_changes": "the surface", "here": "Ru(0001) with an adatom"}, {"series": "On Ru(0001) with an adatom, one Ru atom takes one CO after another", "what_changes": "their number", "here": 3}], "method": {"slab": "The slab was cut from the crystal at r²SCAN+rVV10's lattice, with 3 atomic layers, of which the lowest is held at the bulk's places. One further atom sits where the crystal would go on. For this record DFT relaxed all but the 25 held atoms of the slab's 76 (Ru₇₆), in a periodic cell of 13.49 by 13.49 Å at 60° (1.57 nm²) that is 25 Å high.", "dft": "Plane-wave PAW DFT in our DFT code, with a cutoff of 570 eV (around which the plane waves fade out), a 3×3 mesh of k-points centred on Γ, Gaussian smearing of 0.1 eV and a dipole correction. Each gas is one molecule in a box, at the same cutoff. Structures were converged on r²SCAN+rVV10's own forces, to 0.03 eV/Å unless a doubt says otherwise, by our optimiser, in which a learned potential only chooses the next point. Each energy is then a single point with a search for lower electronic states, magnetic ones included. The values in rev-vdW-DF2 and RPBE are such single points on r²SCAN+rVV10's structures, and not those methods' own minima or saddles. RPBE has no dispersion term, so can put a state that dispersion binds, as it does a large adsorbed molecule, far too high.", "search": "Each changed surface was searched with the potential PET-MAD-S 1.6, learned from r²SCAN without spin, with D3(BJ) added, in 144 relaxations from random starts, short hot dynamics and ligands placed anew. The lowest forms were then annealed and ranked again by a second learned potential, for further starts. Only forms in which every ligand is whole and bonded to the reacting atom, and no other metal atom has moved by over 1.6 Å, were counted. Each ligand also had to be no more than 0.3 Å further from the adatom than from the terrace, unless DFT left it with a short bond to the adatom. Molecules' shapes and spins were searched with the learned potential OrbMol-v2. DFT relaxed the lowest one or few of each, and its own lowest is given. A lower form may exist.", "crystal": "The bulk crystal is Ru in the space group P6_3/mmc, relaxed in r²SCAN+rVV10, with a 20×20×11 mesh of k-points."}, "known_errors": ["This sort of step hasn't been checked against measurements on surfaces.", "A search with twice the effort and another seed led DFT to a form of one of the changed surfaces over 0.1 eV lower in 11 of 46 repeated cases (by up to 1.33 eV). Those repeats were made without any deeper search. On halides, slabs with 1.5 to 2.1 times the atoms changed 12 cases' energies by 0.076 eV on average (2.1% of their mean size), and by at most 0.22. VASP, on the same structures and where it found the same total moments, changed 26 cases' energies by 0.035 eV on average (1.3% of their mean size), and by at most 0.18. A finer k-mesh changed 24 cases' energies by 0.007 eV on average (0.2% of their mean size), and by at most 0.08.", "Molecules and crystals passed our check of the changes between like cases, against measured or tabulated enthalpies, which include the vibrations that these energies lack. r²SCAN+rVV10's mean errors, with their shares of the enthalpies' mean size, were 0.17 eV (5%) for 19 sublimations of halides, 0.10 eV (9%) for 13 gaseous dimers and adducts, 0.31 eV (33%) for 9 gas reactions that each exchange two to four F for Cl (half of it from InF₃ alone) and 0.33 eV (35%) for 4 reactions that form gaseous acetylacetonates. In the first two groups its values mostly lie above the enthalpies. On r²SCAN+rVV10's structures the four shares were 4, 8, 50 and 52% in HSE06-D3(BJ); 11, 10, 39 and 46% in rev-vdW-DF2; 43, 42, 41 and 53% in RPBE; 4, 5, 35 and 24% in ωB97M-V.", "No carbonyl was checked against measurements, and these methods may all bind CO far too strongly. The hybrids bind two CO to gaseous CoCl₂, NiCl₂ and CuCl 24 to 59% more weakly than r²SCAN+rVV10 does.", "Energies are electronic ones, extrapolated to no smearing, with no zero-point, thermal or entropy terms and no spin–orbit coupling. They hold for this slab and coverage, and the slab's size wasn't varied for this case.", "These are differences between minima. No barrier was calculated, nor any decomposition of the ligands, and each gas is the one written molecule, though some would condense or form larger ones."], "doubts": ["Some of these results are doubtful; see the notes after them."], "values": [{"quantity": "energy to take up the last ligand", "definition": "[the surface with 2 CO on its Ru atom] + CO → [the surface with 3 CO on its Ru atom]", "eV": {"r²SCAN+rVV10": -1.88, "rev-vdW-DF2": -1.76, "RPBE": -1.35}, "agreement": "The 2 methods with dispersion agree on the sign, and span 0.12 eV, or 6% of r²SCAN+rVV10's value. RPBE, without dispersion, has the same sign as r²SCAN+rVV10."}, {"quantity": "energy for the atom to leave with its ligands", "definition": "[the surface with 3 CO on its Ru atom] → [the surface without its Ru atom] + Ru(CO)₃", "eV": {"r²SCAN+rVV10": 4.2, "rev-vdW-DF2": 3.81, "RPBE": 2.41}, "agreement": "The 2 methods with dispersion agree on the sign, and span 0.39 eV, or 9% of r²SCAN+rVV10's value. RPBE, without dispersion, has the same sign as r²SCAN+rVV10."}, {"quantity": "energy of the whole removal from this site", "definition": "[the starting surface] + 3 CO → [the surface without its Ru atom] + Ru(CO)₃", "eV": {"r²SCAN+rVV10": -1.77, "rev-vdW-DF2": -1.75, "RPBE": -1.94}, "agreement": "The 2 methods with dispersion agree on the sign, and span 0.02 eV, or 1% of r²SCAN+rVV10's value. RPBE, without dispersion, has the same sign as r²SCAN+rVV10."}, {"quantity": "energy of the whole removal from the bulk crystal", "definition": "[one Ru atom's share of the bulk crystal] + 3 CO → Ru(CO)₃", "eV": {"r²SCAN+rVV10": -0.04, "rev-vdW-DF2": -0.02, "RPBE": -0.35}, "agreement": "The 2 methods with dispersion agree on the sign, and span 0.02 eV. RPBE, without dispersion, has the same sign as r²SCAN+rVV10."}], "notes": ["With 2 CO, a ligand lies over 0.3 Å nearer to a terrace atom than to the adatom, but still has a bond to both.", "In the search for the surface with 3 CO on its Ru atom, the learned potential met a form 0.13 eV below its own lowest, in which a ligand lay over 0.3 Å nearer to a terrace atom than to the reacting one, and which DFT didn't calculate. That form was passed over, so the state may be metastable.", "With 3 CO, a CO is bound side-on, by its O too.", "In rev-vdW-DF2 the atoms' moments differ much from r²SCAN+rVV10's in the starting surface.", "In RPBE the atoms' moments differ much from r²SCAN+rVV10's in the starting surface."], "states": {"about": "All of these are r²SCAN+rVV10's, unless a key names another method. An atom's number is its place in the cell, and a bonded neighbour is any atom within about 1.3 times the sum of the covalent radii. Atoms' moments are Hirshfeld's. Where a molecule has no bound empty level, its LUMO is a state of its box. A d band's centre is taken from 10 eV below the Fermi level to 5 eV above. The dipole is the whole cell's, and is positive where its positive end is on top. Numbers differ from state to state. Positions are those of the reacting atom, its ligands and their bonded neighbours, or of the atoms around a vacancy, with the vacuum along +z.", "each": [{"state": "the starting surface", "formula": "Ru₇₆", "bonded_neighbours_Å": {"Ru76": "Ru69 2.41, Ru64 2.41, Ru68 2.41"}, "bonds_that_tie_it_to_the_surface_Å": {"Ru76": [2.41, 2.41, 2.41]}, "bader_charges_e": {"Ru76": 0.0}, "moments_muB": {"cell": 2.05, "Ru76": 1.57}, "work_function_eV": 4.77, "d_band_centres_from_the_fermi_level_eV": {"Ru76": -1.47}, "dipole_e_Å": 0.26, "positions_Å": "Ru64 10.79 4.57 10.15; Ru68 9.35 7.06 10.15; Ru69 12.23 7.06 10.15; Ru76 10.79 6.23 11.90"}, {"state": "the surface with 2 CO on its Ru atom", "formula": "Ru₇₆C₂O₂", "other_starts_relaxed_by_dft_lie_higher_by_eV": [0.25, 0.26, 0.26], "bonded_neighbours_Å": {"Ru76": "C79 1.87, C77 2.25, Ru69 2.43, Ru68 2.43, Ru64 2.79"}, "bonds_that_tie_it_to_the_surface_Å": {"Ru76": [2.43, 2.43, 2.79]}, "ligands'_bonds_to_metal_atoms_Å": ["CO: C77–Ru64 1.90, C77–Ru76 2.25", "CO: C79–Ru76 1.87"], "rise_from_its_starting_place_Å": 0.16, "bader_charges_e": {"Ru76": 0.3, "C77": 0.74, "C79": 0.9, "sum over the ligands": -0.7}, "work_function_eV": 5.16, "d_band_centres_from_the_fermi_level_eV": {"Ru76": -1.55}, "dipole_e_Å": -0.08}, {"state": "the surface with 3 CO on its Ru atom", "formula": "Ru₇₆C₃O₃", "other_starts_relaxed_by_dft_lie_higher_by_eV": [0.0, 0.03, 0.17], "bonded_neighbours_Å": {"Ru76": "C77 1.89, C79 1.89, C81 1.94, Ru69 2.50, Ru68 2.83, Ru73 2.83"}, "bonds_that_tie_it_to_the_surface_Å": {"Ru76": [2.5, 2.83, 2.83]}, "ligands'_bonds_to_metal_atoms_Å": ["CO: C77–Ru76 1.89", "CO: C79–Ru76 1.89", "CO: C81–Ru68 2.26, C81–Ru72 2.41, C81–Ru73 2.17, C81–Ru76 1.94, O82–Ru72 2.18"], "rise_from_its_starting_place_Å": 0.4, "bader_charges_e": {"Ru76": 0.55, "C77": 0.97, "C79": 0.97, "C81": 0.47, "sum over the ligands": -1.07}, "work_function_eV": 5.34, "d_band_centres_from_the_fermi_level_eV": {"Ru76": -1.71}, "dipole_e_Å": -0.23, "positions_Å": "Ru68 9.45 7.01 10.14; Ru69 12.17 6.99 10.06; Ru72 8.06 9.36 10.13; Ru73 10.79 9.34 10.14; Ru76 11.19 7.55 12.30; C77 10.69 6.17 13.49; O78 10.32 5.36 14.21; C79 12.14 8.58 13.57; O80 12.67 9.24 14.34; C81 9.61 8.54 11.79; O82 8.59 9.09 12.24"}, {"state": "CO", "formula": "CO", "bader_charges_e": {"C1": 1.21}}, {"state": "the surface without its Ru atom", "formula": "Ru₇₅", "work_function_eV": 5.07, "dipole_e_Å": 0.0}, {"state": "Ru(CO)₃", "formula": "RuC₃O₃", "bonded_neighbours_Å": {"Ru1": "C6 1.80, C4 1.91, C2 1.91"}, "bader_charges_e": {"Ru1": 0.6, "C2": 0.94, "C4": 0.94, "C6": 1.03}, "homo_lumo_gap_eV": {"r²SCAN+rVV10": 1.77}, "positions_Å": "Ru1 8.31 8.36 7.66; C2 9.57 7.16 6.87; O3 10.32 6.33 6.61; C4 7.19 8.65 9.18; O5 6.63 8.65 10.18; C6 9.66 9.14 8.54; O7 10.52 9.67 9.10"}]}, "notes_on_the_results": {"doubts": ["The program warned of the electronic state or energy of the surface with 3 CO on its Ru atom (unconfirmed state)."]}, "run_times": ["r²SCAN+rVV10 relaxation in our DFT code, with the learned potential PET-MAD choosing the steps, 9 runs (76 to 82 atoms): 628 to 3,548 s each on 32 vCPUs (AMD EPYC).", "r²SCAN+rVV10 single point in our DFT code, with a search for lower electronic states, 9 runs (76 to 82 atoms): 625 to 2,532 s each on 32 vCPUs (AMD EPYC).", "rev-vdW-DF2 single point in our DFT code, with a search for lower electronic states (76 atoms): 270 s on 32 vCPUs (AMD EPYC).", "RPBE single point in our DFT code, with a search for lower electronic states (76 atoms): 282 s on 32 vCPUs (AMD EPYC).", "search for low forms with the learned potential PET-MAD and D3(BJ), 4 runs (75 to 82 atoms): 1,035 to 1,290 s each on 16 vCPUs (AMD EPYC).", "anneals by molecular dynamics, and relaxations with a learned potential, and not DFT, 3 runs (75 to 82 atoms): 104 to 162 s each on one shared H100.", "rev-vdW-DF2 single point in our DFT code, with a search for lower electronic states, 3 runs (75 to 82 atoms): 595 to 872 s each on 16 vCPUs (AMD EPYC).", "RPBE single point in our DFT code, with a search for lower electronic states, 3 runs (75 to 82 atoms): 503 to 833 s each on 16 vCPUs (AMD EPYC).", "search for a molecule's low forms with the learned potential OrbMol-v2, 2 runs (3 to 7 atoms): 7 to 70 s each on 8 vCPUs (AMD EPYC).", "r²SCAN+rVV10 relaxation of a molecule in our DFT code, with the learned potential OrbMol-v2 choosing the steps, 2 runs (2 to 7 atoms): 11 to 168 s each on 16 vCPUs (AMD EPYC, Intel Xeon).", "r²SCAN+rVV10 single point of a molecule in our DFT code, with a search for lower electronic states, 2 runs (2 to 7 atoms): 36 to 115 s each on 8 vCPUs (AMD EPYC).", "rev-vdW-DF2 single point of a molecule in our DFT code, with a search for lower electronic states, 2 runs (2 to 7 atoms): 18 to 43 s each on 8 vCPUs (AMD EPYC).", "RPBE single point of a molecule in our DFT code, with a search for lower electronic states, 2 runs (2 to 7 atoms): 11 to 25 s each on 8 vCPUs (AMD EPYC).", "r²SCAN+rVV10 relaxation in our DFT code, with the learned potential PET-MAD choosing the steps (75 atoms): 186 s on 16 vCPUs (AMD EPYC).", "r²SCAN+rVV10 single point in our DFT code, with a search for lower electronic states (75 atoms): 2,138 s on 16 vCPUs (AMD EPYC).", "r²SCAN+rVV10 single point of the bulk crystal in our DFT code, with a search for lower electronic states (2 atoms): 7 s on 16 vCPUs (AMD EPYC).", "rev-vdW-DF2 single point of the bulk crystal in our DFT code, with a search for lower electronic states (2 atoms): 6 s on 16 vCPUs (AMD EPYC).", "RPBE single point of the bulk crystal in our DFT code, with a search for lower electronic states (2 atoms): 5 s on 16 vCPUs (AMD EPYC)."]}